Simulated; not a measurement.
{"conductor": "CoSi2 (fluorite)", "grain_boundary": "asymmetric 61.9° boundary (1 -5 5)/(-7 -1 1) (Σ17)", "series": ["Asymmetric high-angle grain boundaries in CoSi2 (fluorite)", "The asymmetric 61.9° boundary (1 -5 5)/(-7 -1 1) (Σ17) in cubic conductors"], "method_of_the_energies": "Plane-wave PAW DFT in our DFT code, at 0 K, without vibrations or spin–orbit coupling. The periodic cell has 234 atoms, and two boundaries about 15 Å apart, which an inversion makes alike. r²SCAN relaxed its atoms (to 0.015 eV/Å, on a coarser mesh, and without the program's test for saddles) and its third vector. The energies are single points on a mesh of 20 k-points in the whole zone, in a single layer along the normal, with a Gaussian smearing of 0.15 eV extrapolated to none, and with the search for lower electronic states on. Those in PBEsol and RPBE are on r²SCAN's structures, scaled evenly to each method's own bulk volume. The plane waves fade out smoothly around 510 eV in r²SCAN, 450 eV in PBEsol and 450 eV in RPBE. The boundary's energy is the excess over the perfect crystal, on the same k-points in the plane, so that much of their error cancels.", "method_of_the_resistance": "Landauer transmission at zero bias between two semi-infinite perfect crystals, from plane-wave PAW DFT in our DFT code, in r²SCAN, PBEsol and LAK (the meta-GGA of Lebeda, Aschebrock and Kümmel), all on one structure. The junction's potential comes from a slab of 357 atoms, with about 15 Å or more of each crystal, k-points that span 38 Å or more, a Gaussian smearing of 0.1 eV and no search for lower electronic states. Each crystal's potential comes from a bulk run of its own. The plane waves fade out smoothly around 510 eV in r²SCAN, 390 eV in PBEsol and 570 eV in LAK. The conductance per area, G, is averaged over the electrons' energies at 300 K, with the atoms at rest, and is summed over 58 inequivalent k-points in r²SCAN, on a fixed mesh of 14×8. With G₁ and G₂ the perfect crystals' ballistic conductances, the specific resistance is 1/G − (1/G₁ + 1/G₂)/2, a formula that takes the arriving electrons' directions to be randomised. 1 fΩ m² is 10⁻¹⁵ Ω m². The junction is one boundary of the periodic cell, cut midway to the next on each side, and not relaxed again. The program's second, refined self-consistent run was left out.", "structure_found_by": "Learned potentials only proposed the structures. 4 independent searches, and one more from their best, made 13,060 trials on the learned PET-MAD-XS, many with annealing, that varied the grains' slide and the boundary's number of atoms, and exchanged unlike atoms, at the crystal's own composition. The learned PET-MAD ranked the best, and another learned potential annealed the lowest again. r²SCAN relaxed 22 candidates, and this is the lowest that ended soundly, as the relaxation's mesh ranked them. No larger repeat was tried, and the search kept the boundary to a layer about 10 Å thick.", "tests": "These tests began from our usual meshes, which have a single layer of k-points along the normal. We tested one randomly drawn high-angle boundary in each of nine conductors, in r²SCAN. Grains about 1.7 times as thick changed the energy by at most 3%. Outside MoSi2, they changed the resistance by 4% in Cu and by under 2% in the rest. In six, 18 Å of each crystal in place of 11, and a finer sum over k-points, each changed the resistance by under 1%. MoSi2's changed by 7% with a longer slab and by 2% with a finer sum. Searches twice as long, from other seeds, changed the energy by at most 1.9% for eight boundaries in elemental metals and eight in compounds, but two of their resistances by 5 and 9%. For one boundary each in CoAl, RhAl, IrAl, NiSi and NiSi2, 22 Å of each crystal in place of 15 changed the resistance by at most 0.4%, though a crystal's potential had strayed by up to 0.5 eV. On 15 ordered grain boundaries in 11 conductors, 25 Å of each crystal in the slab changed the resistance by at most 0.5%. As a second code, SIESTA with TBtrans repeated 21 of our smaller general boundaries and faults in PBEsol, on the same structures and by the same formula. Of those, 9 had guests, and all were drawn at random. Our DFT code's whole resistance differed from SIESTA's by a median 0.9%, and by at most 19%.", "lab_check": "We found no usable measurement of the resistance of a boundary or fault in such a compound. On elemental metals' clean boundaries this method missed its lab check, as in earlier studies, since real polycrystals resisted up to several times as much. These energies haven't been compared with measurements.", "geometry": {"chosen": "At random, from the boundaries with unlike planes on the two sides that fit a small periodic cell, are turned by over 15° and lie over 10° from a symmetric one, leaving out those near Σ3 to Σ11. It stands for a general boundary, but isn't a draw from a real film's.", "lower grain": {"plane": "(1 -5 5)", "along_x": "[0 -1 -1]"}, "upper grain": {"plane": "(-7 -1 1)", "along_x": "[0 -1 -1]"}, "disorientation_deg": 61.9, "that_smallest_equivalent_rotation's_axis_from_the_boundary's_normal_deg": 37, "sigma": 17, "largest_strain_of_either_grain_in_the_plane_percent": 0.0, "r²SCAN_lattice_constants_A": [5.316, 5.316, 5.316]}, "doubts": ["Some of these results are doubtful; see the notes after them."], "energy_J_m2": {"r²SCAN": 1.13, "PBEsol": 1.04, "RPBE": 0.89}, "resistance": {"r²SCAN": {"specific_resistance_fOhm_m2": 2.97, "conductance_per_fOhm_m2": 0.2368, "perfect_crystal's_ballistic_conductance_per_fOhm_m2": {"lower grain": 0.8, "upper grain": 0.792}, "percent_of_channels_reflected": {"lower grain": 70.4, "upper grain": 70.1}, "percent_that_must_reflect_for_want_of_a_channel_at_the_same_wavevector_of_this_cell": {"lower grain": 6.0, "upper grain": 5.0}, "change_in_the_resistance_on_every_other_k_point_percent": 1.7}, "PBEsol": {"specific_resistance_fOhm_m2": 2.86, "conductance_per_fOhm_m2": 0.2437, "perfect_crystal's_ballistic_conductance_per_fOhm_m2": {"lower grain": 0.806, "upper grain": 0.801}, "percent_of_channels_reflected": {"lower grain": 69.8, "upper grain": 69.6}, "percent_that_must_reflect_for_want_of_a_channel_at_the_same_wavevector_of_this_cell": {"lower grain": 6.0, "upper grain": 5.0}, "change_in_the_resistance_on_every_other_k_point_percent": 1.9}, "LAK": {"specific_resistance_fOhm_m2": 3.09, "conductance_per_fOhm_m2": 0.2296, "perfect_crystal's_ballistic_conductance_per_fOhm_m2": {"lower grain": 0.796, "upper grain": 0.784}, "percent_of_channels_reflected": {"lower grain": 71.1, "upper grain": 70.7}, "percent_that_must_reflect_for_want_of_a_channel_at_the_same_wavevector_of_this_cell": {"lower grain": 6.0, "upper grain": 5.0}, "change_in_the_resistance_on_every_other_k_point_percent": 1.2}}, "its_range_across_methods_as_percent_of_their_mean": 7.8, "resistivity_that_one_such_boundary_across_a_line_every_10_nm_would_add_uOhm_cm": {"r²SCAN": 29.7, "PBEsol": 28.6, "LAK": 30.9}, "resistance_over_that_of_a_wall_that_scatters_every_electron_at_random": {"r²SCAN": 2.4, "PBEsol": 2.3, "LAK": 2.4}, "copper_by_the_same_methods": {"of": "the same boundary", "specific_resistance_fOhm_m2": {"r²SCAN": 0.145, "PBEsol": 0.145, "LAK": 0.148}, "this_one's_over_that": {"r²SCAN": 20, "PBEsol": 20, "LAK": 21}}, "another_form_of_this_boundary": {"about": "In r²SCAN, the next form, as the relaxation's mesh ranked them.", "energy_J_m2": 1.13, "specific_resistance_fOhm_m2": 2.18}, "the_boundary": {"about": "In r²SCAN, against the perfect crystal with as many atoms. An atom is disturbed if its dozen or so nearest neighbours lie, as a root mean square, over 0.23 Å from their places on either side, where one of the wrong element counts as missing.", "repeat's_area_A2": 100.9, "excess_volume_A3_per_A2": 0.18, "disturbed_atoms_per_nm2": 66.4, "thickness_of_their_layer_A": 9.1, "change_in_pairs_within_2.48_A_per_nm2": {"Si–Si": 5.9, "Si–Co": -12.9, "Co–Co": 0.0}, "shortest_distances_A": {"Si–Si": {"here": 2.29, "in_the_bulk": 2.66}, "Si–Co": {"here": 2.17, "in_the_bulk": 2.3}, "Co–Co": {"here": 2.54, "in_the_bulk": 3.76}}, "roomiest_hole's_distance_to_its_atoms_A": {"here": 2.3, "in_the_bulk": 2.3}}, "structure": {"repeat_in_the_plane_A": [[7.5173, 0.0, 0.0], [1.8793, 13.4211, 0.0]], "lower_crystal": {"fills_the_heights_below_A": 0.0, "vectors_A": [[-3.7586, 0.0, 0.0], [-1.8793, -13.4211, 0.0], [0.0, 5.2632, 0.7443]], "atoms_A": [["Co", 7.517, 10.79, -0.372], ["Si", 5.638, 12.105, -0.186], ["Si", 1.879, 14.737, 0.186]]}, "atoms_between_A": [["Si", 3.762, 1.312, 0.227], ["Si", 7.52, 1.312, 0.227], ["Co", 5.641, 2.669, 0.426], ["Co", 1.882, 2.668, 0.434], ["Si", 7.519, 4.002, 0.723], ["Si", 3.761, 4.001, 0.726], ["Si", 7.52, 6.584, 0.978], ["Si", 3.761, 6.585, 0.98], ["Co", 5.64, 7.911, 1.0], ["Co", 1.88, 7.91, 1.006], ["Si", 7.519, 9.223, 1.236], ["Si", 3.758, 9.22, 1.239], ["Si", 7.519, 11.76, 1.658], ["Si", 3.761, 11.756, 1.663], ["Co", 1.882, 13.064, 1.88], ["Co", 5.636, 13.065, 1.88], ["Si", 5.638, 0.993, 2.012], ["Si", 1.879, 0.997, 2.024], ["Si", 5.643, 3.73, 2.458], ["Si", 1.884, 3.732, 2.465], ["Si", 5.643, 6.508, 2.82], ["Si", 1.883, 6.504, 2.825], ["Co", 7.521, 5.157, 2.86], ["Co", 3.764, 5.159, 2.862], ["Si", 5.642, 9.05, 2.885], ["Si", 1.879, 9.046, 2.895], ["Co", 7.516, 10.18, 3.478], ["Co", 3.761, 10.168, 3.484], ["Si", 1.884, 11.569, 3.583], ["Si", 5.635, 11.572, 3.584], ["Si", 7.526, 0.693, 3.912], ["Si", 3.76, 0.694, 3.912], ["Co", 5.642, 1.999, 4.052], ["Co", 1.883, 2.007, 4.077], ["Si", 3.764, 3.276, 4.17], ["Si", 7.518, 3.276, 4.17], ["Si", 3.764, 6.713, 4.545], ["Si", 7.529, 6.711, 4.544], ["Co", 5.649, 7.996, 4.801], ["Co", 1.889, 7.99, 4.812], ["Si", 3.762, 11.38, 5.388], ["Si", 7.521, 11.381, 5.389], ["Co", 7.515, 4.862, 5.737], ["Co", 3.771, 4.864, 5.737], ["Si", 5.642, 0.56, 5.774], ["Si", 5.643, 3.552, 5.777], ["Si", 1.886, 3.56, 5.804], ["Si", 1.882, 0.593, 5.818], ["Co", 1.889, 12.605, 5.828], ["Co", 5.635, 12.611, 5.83], ["Si", 3.76, 8.963, 6.015], ["Si", 7.525, 8.963, 6.022], ["Si", 5.643, 6.127, 6.178], ["Si", 1.883, 6.12, 6.207], ["Si", 5.639, 10.58, 6.903], ["Si", 1.888, 10.565, 6.905], ["Co", 5.641, 8.403, 7.311], ["Co", 1.883, 8.374, 7.352], ["Si", 7.508, 0.668, 7.599], ["Si", 3.781, 0.668, 7.601], ["Si", 5.641, 2.405, 7.754], ["Si", 1.883, 2.465, 7.846], ["Si", 3.746, 4.527, 7.968], ["Si", 7.538, 4.526, 7.967], ["Co", 1.885, 12.075, 8.47], ["Co", 5.643, 12.076, 8.477], ["Si", 5.642, 6.437, 8.562], ["Si", 1.883, 6.322, 8.598], ["Si", 7.524, 8.151, 8.799], ["Si", 3.76, 8.153, 8.803], ["Co", 7.494, 2.423, 9.039], ["Co", 3.787, 2.425, 9.041], ["Si", 5.643, 9.909, 9.277], ["Si", 1.884, 9.912, 9.283], ["Co", 5.641, 4.198, 9.458], ["Si", 3.762, 11.8, 9.696], ["Si", 7.525, 11.801, 9.696], ["Co", 7.49, 5.998, 9.778], ["Co", 3.796, 5.999, 9.779], ["Si", 3.767, 0.249, 10.112], ["Si", 7.518, 0.244, 10.112], ["Si", 1.882, 2.078, 10.43], ["Si", 5.643, 1.993, 10.451], ["Co", 7.526, 9.636, 10.545], ["Co", 3.761, 9.64, 10.547], ["Si", 7.6, 3.917, 10.817], ["Si", 3.684, 3.917, 10.818], ["Si", 1.883, 5.761, 11.151], ["Si", 5.642, 5.835, 11.212], ["Co", 1.885, -0.008, 11.362], ["Co", 7.521, 13.375, 11.39], ["Si", 3.764, 7.575, 11.524], ["Si", 7.519, 7.574, 11.524], ["Si", 5.641, 9.43, 11.886], ["Si", 1.886, 9.426, 11.89], ["Co", 5.643, 3.671, 12.005], ["Co", 1.883, 3.645, 12.104], ["Si", 3.766, 11.262, 12.235], ["Si", 7.526, 11.239, 12.244], ["Si", 5.635, 13.114, 12.669], ["Si", 1.891, 13.111, 12.671], ["Co", 1.883, 7.32, 12.815], ["Co", 5.641, 7.35, 12.854], ["Si", 5.644, 1.562, 13.029], ["Si", 1.887, 1.548, 13.049], ["Si", 7.504, 3.38, 13.385], ["Si", 3.78, 3.381, 13.385], ["Co", 5.64, 11.004, 13.556], ["Co", 1.892, 11.001, 13.557], ["Si", 5.643, 5.225, 13.751], ["Si", 1.887, 5.222, 13.769], ["Si", 7.527, 7.072, 14.144], ["Si", 3.757, 7.072, 14.145], ["Co", 7.511, 1.288, 14.334], ["Co", 3.78, 1.287, 14.337], ["Si", 1.888, 8.9, 14.507], ["Si", 5.643, 8.917, 14.53]], "upper_crystal": {"fills_the_heights_above_A": 14.696, "vectors_A": [[-3.7586, 0.0, 0.0], [1.8794, -13.4211, 0.0], [0.0, 3.6842, 0.7443]], "atoms_A": [["Co", 5.645, 9.958, 18.79], ["Si", 3.765, 10.221, 17.487], ["Si", 0.007, 10.748, 14.882]]}}, "notes_on_the_results": {"doubts": ["Atoms in the middle between the two boundaries lie up to 0.2 Å from the crystal's sites, so the junction is strained where it meets the perfect crystals, and a longer cell may give other values.", "In r²SCAN another form, within 0.01 J/m² of this one, resists 27% less.", "In r²SCAN, PBEsol and LAK: a crystal's potential in the slab strays from its bulk's by over 0.15 eV somewhere, so the slab may be too short."]}, "run_times": ["r²SCAN relaxation of the bulk, in our DFT code (3 atoms): 9 s on 16 vCPUs (AMD EPYC).", "search for the boundary's low forms, on the learned potentials PET-MAD-XS and PET-MAD, 5 runs: 5,472 to 6,047 s each on 32 vCPUs (AMD EPYC, Intel Xeon).", "anneals by molecular dynamics, and relaxations with a learned potential, and not DFT, 3 runs (234 to 264 atoms): 617 to 703 s each on one shared H100.", "r²SCAN relaxation of a form of the boundary, in our DFT code, 21 runs (234 to 264 atoms): 12 to 33 s each on one H200.", "r²SCAN single points of the grains' perfect crystals, in our DFT code, 2 runs (3 atoms): 11 to 16 s each on one H200.", "r²SCAN relaxation of a form of the boundary, in our DFT code (246 atoms): 15 s on one H100.", "r²SCAN single point of the bicrystal, in our DFT code, 2 runs (234 to 246 atoms): 47 to 77 s each on one H200.", "PBEsol relaxation of the bulk, in our DFT code (3 atoms): 7 s on 16 vCPUs (AMD EPYC).", "PBEsol single point of the bicrystal, in our DFT code (234 atoms): 19 s on one H200.", "PBEsol single points of the grains' perfect crystals, in our DFT code (3 atoms): 15 s on one H200.", "RPBE relaxation of the bulk, in our DFT code (3 atoms): 10 s on 16 vCPUs (AMD EPYC).", "RPBE single point of the bicrystal, in our DFT code (234 atoms): 36 s on one H200.", "RPBE single points of the grains' perfect crystals, in our DFT code (3 atoms): 13 s on one H200.", "r²SCAN transmission in our DFT code, 2 runs (357 to 364 atoms): 155 to 171 s each on one H200.", "PBEsol transmission in our DFT code (357 atoms): 117 s on one H200.", "LAK transmission in our DFT code (357 atoms): 171 s on one H200."]}